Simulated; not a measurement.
{"material": "amorphous SiO₂/largely crystalline HfO₂ with an oxide layer of 75% Ba and 25% Gd", "family": "dipole layers between amorphous silica and largely crystalline hafnia", "design": {"dopant": "Gd", "codopant": "Ba", "share": 75}, "added_cations_1e14_per_cm2": {"Ba": 5.44, "Gd": 1.81}, "method": "Learned potentials made this structure. NEP89 quenched the two films, and PET-MAD relaxed them, and then, with every mass set to 25 u, melted the middle of the stack at 5000 K, held it at 3200 K for 4.5 ps, cooled it to 1400 K in 9 ps and then to 100 K, and relaxed it. r²SCAN in VASP at 420 eV (PAW, Γ point, dipole correction) then relaxed it for up to 12 steps, towards 0.12 eV/Å. Atoms tagged 0 stayed where the potentials put them, and those tagged 2 moved as one body. A threshold shift is the vacuum step of a blank, which is the same stack with a layer of HfO₂, less this stack's. The learned potential is poor for open 4f shells, so it melted Y in place of Gd, and only the DFT relaxation tells the two apart. There Gd is trivalent, with its 4f electrons held in the core, so their levels are left out of the gap. Our DFT code has no PAW file of Eu, Gd or Yb with 4f in the core, so VASP calculated these cells. The undoped ones are our DFT code's.", "check_against_measurements": "This method missed its check: for six elements, differences between mean shifts were 0.32 V off, where 0.25 was allowed and predicting no change gives 0.44. That supports a large change's direction, and not its size. The other quantities are unchecked. No measured shift was compared for Ba. Measured with Gd alone, in other stacks: about −0.35 V from a cap of unknown dose, though +0.11 V without the gate's silicon overlayer (Caraveo-Frescas et al., Applied Physics Letters, 2012).", "limits": "There is no silicon channel, gate metal or fixed charge, and the layer was put at the interface by hand. The potentials have no explicit long-range electrostatics. PET-MAD's energies favour large dipoles more than r²SCAN's do, so it probably exaggerates differences between layers. The slab's free faces can set its gap. The melt's height is fixed by an assumed volume for each oxide, which the added thickness mostly repeats.", "note": "This is one small glass. Its step scatters from glass to glass by 0.6 to 1.2 V, depending on the layer, so only the mean of many is a prediction. A state's shares are of its weight inside VASP's PAW spheres, and another division would give other shares.", "zero_of_the_shifts": "The blank only adds HfO₂ to HfO₂, which should shift nothing, yet its vacuum step lies 0.26 ± 0.05 V from that of the stack with no layer, for an unknown cause. So the zero of these shifts is unsure by about that much, and those from the blank were mostly more negative than the measured ones.", "threshold_shift_of_all_cells_V": {"mean": -1.005, "standard_error": 0.079, "cells": 126, "mean_from_the_stack_with_no_layer": -0.74}, "r2SCAN": {"vacuum_step_hafnia_less_silica_eV": -0.916, "slab_gap_eV": 3.612, "highest_filled_state_shares": {"O": 0.96, "Si": 0.01, "Hf": 0.0, "Ba": 0.03, "Gd": 0.0}, "lowest_empty_state_shares": {"O": 0.14, "Si": 0.0, "Hf": 0.86, "Ba": 0.0, "Gd": 0.0}, "threshold_shift_V": -0.501, "largest_force_left_eV_per_angstrom": 0.13, "dopants": {"Ba": {"effective_coordination_number": 5.48, "oxygen_bond_angstrom": 2.702, "share_of_its_oxygens_on_Si": 0.57, "share_of_its_oxygens_on_Hf": 0.46}, "Gd": {"effective_coordination_number": 4.26, "oxygen_bond_angstrom": 2.213, "share_of_its_oxygens_on_Si": 0.67, "share_of_its_oxygens_on_Hf": 0.33}}, "Si_O_Si_bridges": 42, "oxygens_on_one_Si": 12, "O_O_bonds": 0}, "structure_from_the_learned_potentials": {"cell_angstrom": [10.5, 10.5, 30.0], "elements": "O O O O O O Si O O O O O Si Si O O Si O O Si O O Si Si O O O Si O Si Si O O O O O Si O O O Si O O Si Si Si O Si Si Si Si Si O O Si Si O O O O O Si O O Si O O O O O O O Hf O Hf Hf O Hf Hf Hf O Hf O O O O O O O Hf Hf O Hf Hf O O O O Hf O O O Hf O O O O Hf O O O O O Hf O O O Hf Hf Hf O Hf O O O Hf Hf O O O O O O O O O O Hf Hf O O O Hf O Ba O O O Gd O Ba O O Ba O Ba O Ba O Ba Gd", "tags": "11011101000011110100001111110101011001101010001011111001111110011000000121112121222212212121211121221121211211122111211112222122112212222121112211111111111111111", "positions_angstrom": [[9.434, 3.752, 11.427], [1.251, 8.16, 11.986], [5.738, 10.232, 6.445], [9.189, 7.114, 12.336], [2.772, 0.81, 12.826], [4.4, 0.949, 10.75], [6.43, 6.566, 7.673], [1.038, 2.788, 12.564], [1.25, 0.537, 7.558], [0.655, 1.933, 5.438], [3.642, 8.702, 6.883], [6.142, 5.999, 9.195], [6.037, 3.285, 13.253], [4.939, 6.541, 10.156], [10.057, 1.384, 9.203], [4.782, 9.692, 12.584], [0.728, 7.141, 8.074], [2.217, 1.8, 9.622], [9.621, 7.134, 5.528], [8.644, 1.46, 8.412], [10.139, 5.967, 7.832], [3.02, 0.403, 5.765], [3.974, 5.324, 12.518], [4.604, 7.992, 15.493], [1.094, 7.431, 9.59], [8.717, 1.214, 11.836], [0.579, 7.124, 14.199], [1.494, 1.548, 13.488], [0.461, 9.756, 5.332], [4.86, 8.076, 12.71], [0.999, 1.764, 8.595], [4.12, 5.357, 10.881], [2.16, 6.698, 7.422], [0.804, 5.512, 12.065], [6.992, 3.154, 11.946], [4.944, 6.432, 6.959], [1.363, 0.512, 5.942], [7.858, 2.353, 9.573], [3.682, 6.948, 12.864], [7.773, 0.113, 8.186], [3.238, 0.524, 9.704], [8.379, 9.39, 6.016], [6.583, 3.314, 14.738], [7.14, 9.61, 7.073], [4.124, 10.233, 6.822], [3.674, 7.267, 7.594], [5.135, 1.851, 13.152], [10.28, 2.947, 6.422], [0.091, 4.115, 12.551], [0.266, 7.002, 12.588], [1.087, 8.802, 10.502], [8.292, 2.633, 11.147], [0.333, 0.396, 13.338], [0.056, 8.493, 7.479], [9.87, 8.713, 6.026], [4.273, 0.732, 12.335], [10.233, 9.553, 10.323], [10.141, 4.425, 14.072], [5.451, 4.808, 12.999], [1.823, 1.804, 15.052], [3.653, 9.287, 15.359], [9.252, 5.818, 6.475], [8.962, 2.128, 6.96], [5.592, 7.552, 11.314], [9.212, 0.693, 13.328], [9.746, 4.379, 5.832], [3.961, 7.389, 9.189], [6.796, 8.162, 7.736], [7.65, 5.815, 6.881], [4.055, 0.388, 8.316], [0.745, 3.134, 7.738], [2.452, 9.692, 10.155], [5.106, 6.598, 23.137], [8.402, 4.201, 20.482], [5.248, 0.368, 19.232], [8.75, 5.532, 18.958], [5.105, 2.714, 24.611], [6.669, 7.933, 20.563], [3.355, 4.01, 24.241], [1.351, 0.248, 19.342], [1.606, 2.714, 24.613], [6.856, 9.261, 24.238], [10.356, 0.231, 22.852], [6.855, 2.76, 22.656], [1.878, 9.052, 20.217], [5.108, 7.966, 24.608], [5.105, 10.406, 24.663], [3.878, 6.578, 15.711], [3.353, 2.759, 22.656], [1.685, 5.189, 18.67], [3.355, 9.26, 24.238], [9.963, 9.701, 19.76], [6.853, 4.01, 24.241], [10.383, 3.016, 20.514], [8.384, 10.292, 17.241], [3.073, 3.704, 18.48], [3.355, 0.232, 22.849], [3.288, 1.088, 19.153], [8.603, 6.596, 23.139], [10.359, 8.01, 22.652], [7.156, 9.603, 19.472], [8.63, 1.601, 20.994], [10.356, 9.258, 24.24], [1.47, 1.568, 20.973], [3.356, 5.482, 22.852], [1.672, 4.052, 20.579], [5.151, 1.511, 20.994], [1.605, 6.596, 23.136], [10.31, 1.673, 18.904], [1.35, 5.032, 16.754], [7.932, 4.723, 17.447], [8.606, 7.965, 24.61], [8.605, 10.407, 24.668], [6.789, 2.974, 20.606], [2.967, 4.464, 13.359], [5.736, 8.229, 16.644], [10.356, 2.758, 22.659], [8.601, 0.57, 19.117], [0.035, 7.917, 20.508], [3.351, 2.902, 20.311], [4.815, 9.04, 19.993], [5.106, 1.347, 23.138], [3.356, 8.009, 22.654], [1.605, 5.156, 24.664], [5.105, 5.156, 24.665], [7.468, 8.461, 17.464], [1.605, 1.346, 23.14], [8.607, 2.715, 24.613], [7.1, 6.959, 18.845], [5.152, 3.948, 20.146], [8.602, 5.156, 24.667], [6.854, 5.482, 22.851], [1.592, 6.704, 21.064], [6.859, 8.011, 22.653], [1.605, 7.964, 24.607], [6.858, 0.234, 22.85], [1.606, 10.405, 24.666], [3.359, 7.648, 20.44], [10.354, 4.01, 24.242], [3.188, 6.559, 18.832], [5.145, 6.73, 21.046], [8.606, 7.094, 20.951], [8.607, 1.347, 23.142], [10.353, 5.482, 22.853], [9.973, 3.135, 16.335], [6.89, 1.753, 18.99], [1.457, 10.326, 17.429], [5.644, 7.897, 14.132], [3.119, 0.605, 16.418], [10.331, 4.224, 18.864], [6.688, 0.686, 15.213], [5.112, 0.502, 17.293], [8.637, 7.55, 16.324], [10.472, 9.197, 15.523], [10.417, 6.794, 18.88], [5.212, 5.049, 17.571], [8.935, 1.684, 14.544], [8.058, 9.037, 11.066], [8.424, 9.819, 13.605], [7.99, 5.958, 14.36], [1.993, 5.672, 14.848]]}, "structure_after_r2SCAN": {"cell_angstrom": [10.5, 10.5, 30.0], "elements": "O O O O O O Si O O O O O Si Si O O Si O O Si O O Si Si O O O Si O Si Si O O O O O Si O O O Si O O Si Si Si O Si Si Si Si Si O O Si Si O O O O O Si O O Si O O O O O O O Hf O Hf Hf O Hf Hf Hf O Hf O O O O O O O Hf Hf O Hf Hf O O O O Hf O O O Hf O O O O Hf O O O O O Hf O O O Hf Hf Hf O Hf O O O Hf Hf O O O O O O O O O O Hf Hf O O O Hf O Ba O O O Gd O Ba O O Ba O Ba O Ba O Ba Gd", "tags": "11011101000011110100001111110101011001101010001011111001111110011000000121112121222212212121211121221121211211122111211112222122112212222121112211111111111111111", "positions_angstrom": [[9.235, 3.69, 11.514], [1.191, 8.066, 11.99], [5.738, 10.232, 6.445], [9.133, 7.044, 12.28], [2.603, 0.728, 12.773], [4.36, 0.824, 10.8], [6.43, 6.566, 7.673], [0.814, 2.627, 12.63], [1.25, 0.537, 7.558], [0.655, 1.933, 5.438], [3.642, 8.702, 6.883], [6.142, 5.999, 9.195], [5.915, 3.125, 13.245], [4.903, 6.487, 10.163], [10.057, 1.381, 9.205], [4.593, 9.559, 12.667], [0.728, 7.141, 8.074], [2.222, 1.776, 9.619], [9.621, 7.134, 5.528], [8.644, 1.46, 8.412], [10.139, 5.967, 7.832], [3.02, 0.403, 5.765], [3.852, 5.192, 12.5], [4.399, 7.734, 15.558], [1.063, 7.406, 9.597], [8.574, 1.131, 11.863], [0.492, 6.989, 14.199], [1.299, 1.353, 13.503], [0.461, 9.756, 5.332], [4.718, 7.946, 12.759], [0.999, 1.764, 8.595], [4.089, 5.278, 10.859], [2.16, 6.698, 7.422], [0.675, 5.379, 12.087], [6.769, 2.996, 11.869], [4.944, 6.432, 6.959], [1.363, 0.512, 5.942], [7.825, 2.321, 9.562], [3.555, 6.809, 12.838], [7.773, 0.113, 8.186], [3.216, 0.475, 9.704], [8.379, 9.39, 6.016], [6.606, 3.137, 14.669], [7.14, 9.61, 7.073], [4.124, 10.233, 6.822], [3.674, 7.267, 7.594], [4.991, 1.706, 13.221], [10.28, 2.947, 6.422], [-0.061, 3.997, 12.596], [0.204, 6.902, 12.584], [1.039, 8.764, 10.525], [8.143, 2.542, 11.162], [0.158, 0.183, 13.298], [0.056, 8.493, 7.479], [9.87, 8.713, 6.026], [4.128, 0.604, 12.378], [10.182, 9.517, 10.348], [9.994, 4.315, 14.121], [5.313, 4.655, 13.036], [1.619, 1.55, 15.075], [3.467, 9.044, 15.449], [9.252, 5.818, 6.475], [8.962, 2.128, 6.96], [5.521, 7.463, 11.375], [9.038, 0.489, 13.317], [9.746, 4.379, 5.832], [3.961, 7.389, 9.189], [6.796, 8.162, 7.736], [7.65, 5.815, 6.881], [4.055, 0.388, 8.316], [0.745, 3.134, 7.738], [2.393, 9.657, 10.142], [4.84, 6.089, 23.186], [8.17, 3.69, 20.665], [5.018, -0.09, 19.272], [8.472, 5.077, 19.203], [4.84, 2.205, 24.659], [6.388, 7.499, 20.617], [3.09, 3.501, 24.289], [1.082, -0.222, 19.412], [1.34, 2.206, 24.662], [6.591, 8.752, 24.287], [10.09, -0.278, 22.901], [6.59, 2.252, 22.705], [1.606, 8.577, 20.278], [4.843, 7.458, 24.657], [4.84, 9.898, 24.711], [3.674, 6.31, 15.724], [3.088, 2.251, 22.704], [1.419, 4.733, 18.781], [3.09, 8.752, 24.287], [9.709, 9.235, 19.816], [6.588, 3.502, 24.289], [10.132, 2.534, 20.595], [8.13, 9.874, 17.305], [2.825, 3.265, 18.574], [3.09, -0.276, 22.898], [3.028, 0.614, 19.209], [8.338, 6.088, 23.187], [10.094, 7.502, 22.701], [6.902, 9.173, 19.558], [8.368, 1.089, 21.067], [10.09, 8.749, 24.288], [1.211, 1.066, 21.046], [3.091, 4.974, 22.9], [1.422, 3.546, 20.659], [4.904, 1.011, 21.046], [1.34, 6.088, 23.185], [10.059, 1.22, 18.982], [1.136, 4.656, 16.855], [7.566, 4.232, 17.76], [8.341, 7.457, 24.658], [8.34, 9.898, 24.716], [6.53, 2.488, 20.675], [2.825, 4.312, 13.301], [5.513, 7.89, 16.747], [10.091, 2.249, 22.707], [8.356, 0.119, 19.192], [-0.214, 7.464, 20.579], [3.098, 2.414, 20.379], [4.557, 8.565, 20.014], [4.841, 0.838, 23.187], [3.091, 7.501, 22.702], [1.34, 4.647, 24.712], [4.84, 4.648, 24.714], [7.274, 8.035, 17.52], [1.34, 0.838, 23.189], [8.342, 2.207, 24.662], [6.879, 6.564, 18.912], [4.885, 3.464, 20.276], [8.336, 4.647, 24.715], [6.589, 4.974, 22.9], [1.33, 6.224, 21.116], [6.594, 7.502, 22.702], [1.34, 7.456, 24.656], [6.593, -0.274, 22.899], [1.341, 9.897, 24.715], [3.095, 7.206, 20.516], [10.089, 3.502, 24.291], [2.902, 6.12, 18.915], [4.882, 6.282, 21.099], [8.335, 6.578, 21.018], [8.342, 0.839, 23.19], [10.088, 4.974, 22.901], [9.565, 2.993, 16.38], [6.654, 1.288, 19.073], [1.213, 9.886, 17.502], [5.46, 7.733, 14.202], [2.855, 0.348, 16.547], [10.062, 3.802, 18.99], [6.5, 0.437, 15.264], [4.904, 0.186, 17.357], [8.386, 7.186, 16.281], [10.193, 8.984, 15.546], [10.117, 6.346, 18.977], [4.934, 4.778, 17.732], [8.808, 1.354, 14.641], [7.987, 8.91, 10.965], [8.188, 9.632, 13.498], [7.772, 5.864, 14.152], [1.754, 5.382, 14.909]]}, "run_times": ["melt and quench of 2 cells with the learned potential PET-MAD, 64 runs (161 atoms): 1,948 to 7,378 s each on 4 vCPUs (AMD EPYC, Intel Xeon).", "r²SCAN relaxation in VASP, 126 runs (161 atoms): 1,208 to 7,001 s each on 16 vCPUs (AMD EPYC, Intel Xeon).", "HSE06 single point in VASP, 4 runs (161 atoms): 1,937 to 2,268 s each on 16 vCPUs (AMD EPYC)."]}